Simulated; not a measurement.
{"material": "amorphous Si₈₁Y₁₉ oxide", "family": "silicate, aluminate and oxynitride glasses", "design": {"Al": 0, "Mg": 0, "Sr": 0, "La": 0, "Y": 19, "Sc": 0, "Ta": 0, "Ti": 0, "nitrogen": 0}, "nominal_atomic_percent": {"Si": 27.88, "Y": 6.54, "O": 65.58}, "method": "A learned potential (a NEP fitted to r²SCAN) cooled 16 melts of about 398 atoms from 4048 K at 7 K/ps in LAMMPS. Anions were kept from pairing in the melts, and any percentage of N in the name is of the anions. The densities and neighbours are the potential's, at 300 K, over the 16 that stayed amorphous. The mean coordination counts the anions around a cation, which lie within 2.1 Å of Si and 3 Å of Y. The neighbours are counted in the same way. The rest are means over small cells, which the potential quenched faster. r²SCAN in the DFT code relaxed the atoms without spin, in a cell whose volume the potential had set, and HSE06 was run on the result. A gap lies between a cell's highest filled and lowest empty levels at Γ, so tail and defect states count. The formation energy is from the elements' crystals and O₂ and N₂ molecules, with no correction. The quench is many orders of magnitude faster than any real melt's, and the glass has no hydrogen or pores, so a deposited film may be denser or lighter. This composition may crystallise or unmix when it is really melted.", "check_against_measurements": {"summary": "This method's density was compared with 56 measurements on bulk silicate, aluminate and oxynitride glasses, of which 23 were new after the potential's last refit. It was 4% low on average and 11% low at worst, in the only glass with Ta, and a change between two glasses was off by 3.7% (root mean square). Only one glass had Ti, and every one with nitrogen also had Mg, Sr, Sc, Y or La. The number density is the same quantity over the known mean mass, so it has the same errors. No deposited film was compared, and nor was any gap, formation energy or coordination number.", "properties": {"density": {"bar": "met", "least_change_taken_as_resolved": "8%"}, "number density": {"bar": "met", "least_change_taken_as_resolved": "8%"}}}, "density_g_per_cm3": {"mean": 2.716, "standard_error": 0.011}, "atoms_per_nm3": {"mean": 67.78, "standard_error": 0.287}, "mean_coordination": {"mean": 4.393, "standard_error": 0.008}, "formation_energy_ev_per_atom": {"mean": -3.063, "standard_error": 0.014}, "r2scan_gap_ev": {"mean": 4.835, "standard_error": 0.044}, "hse06_gap_ev": {"mean": 5.919, "standard_error": 0.055}, "each_glass_density_g_per_cm3": [2.721, 2.8, 2.664, 2.71, 2.773, 2.72, 2.67, 2.683, 2.652, 2.763, 2.639, 2.761, 2.712, 2.727, 2.746, 2.714], "neighbours": {"Si": {"O": {"number": 4.002, "distance_angstrom": 1.628}}, "Y": {"O": {"number": 6.06, "distance_angstrom": 2.353}}}, "small_cells": {"asked": 6, "relaxed": 6, "with_hse06": 6, "whose_relaxation_ended_early": 0, "with_crystalline_order": 0}, "run_times": ["a learned potential's quench at 7 K/ps in LAMMPS, 4 melts to a run, 4 runs (398 to 401 atoms): 3,592 to 3,693 s each on 4 vCPUs (AMD EPYC).", "a learned potential's quench of 6 small cells in LAMMPS (81 atoms): 199 s on 4 vCPUs (AMD EPYC).", "r²SCAN relaxation, 6 runs (79 to 81 atoms): 30 to 96 s each on 16 vCPUs (AMD EPYC, Intel Xeon).", "r²SCAN single point, 6 runs (79 to 81 atoms): 4 to 13 s each on 16 vCPUs (AMD EPYC, Intel Xeon).", "HSE06 single point, 6 runs (79 to 81 atoms): 9 to 28 s each on 16 vCPUs (AMD EPYC, Intel Xeon)."]}